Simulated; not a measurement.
{"formula": "Sr2MgZn2Sn2(PO4)4", "space_group": "P1", "property": "refractive index and optical absorption", "method": {"name": "r²SCAN by independent particles, moved to HSE06's gap, without excitons, local fields, phonons or spin–orbit coupling", "program": "dft", "known_error": "In our tests on 54 crystals with direct gaps over 1.2 eV, it missed the refractive index measured below the gap by 3% on average, while Abbe numbers were about a quarter too high, and absorption near the edge was often only half the measured."}, "notes": ["Local fields, which are strong in a molecule or a molecular ion, would lower the index most along its bonds, and can halve the birefringence.", "The onsets share the error of HSE06's gap. In our tests on 31 oxides and halides of Zn, Cd, Ga, In, Ge, Sn or Sb, HSE06's gap was nearly always narrower than the measured one, by 0.55 eV on average.", "Coordinates of k are in the reciprocal axes of the conventional cell.", "The remaining notes are on the crystal's structure and ground state.", "The gap of an oxide of Zn, Cd, In or tetravalent Sn in r²SCAN is often half the real one."], "caution": "The crystal's structure or ground state is in some doubt; see the notes after the results.", "structure": {"cell": {"a": 5.696, "b": 8.108, "c": 9.25, "alpha": 69.43, "beta": 78.15, "gamma": 85.81}, "sites": [["Sr", "1a", 0, 0, 0], ["Sr", "1a", 0.3197, 0.5628, 0.9475], ["Mg", "1a", 0.9558, 0.402, 0.7855], ["Zn", "1a", 0.1336, 0.0841, 0.3913], ["Zn", "1a", 0.3139, 0.345, 0.3825], ["Sn", "1a", 0.5665, 0.9508, 0.5087], ["Sn", "1a", 0.744, 0.5913, 0.3992], ["P", "1a", 0.3892, 0.7991, 0.2102], ["P", "1a", 0.5114, 0.2156, 0.7093], ["P", "1a", 0.7943, 0.3374, 0.1758], ["P", "1a", 0.9449, 0.7451, 0.7259], ["O", "1a", -0.0129, 0.8095, 0.8532], ["O", "1a", 0.1551, 0.6214, 0.6964], ["O", "1a", 0.205, 0.9288, 0.2566], ["O", "1a", 0.2669, 0.2569, 0.7964], ["O", "1a", 0.3312, 0.7838, 0.0625], ["O", "1a", 0.3801, 0.6111, 0.3432], ["O", "1a", 0.5039, 0.0261, 0.71], ["O", "1a", 0.5332, 0.3782, 0.1606], ["O", "1a", 0.5533, 0.3377, 0.5326], ["O", "1a", 0.6497, 0.8548, 0.1922], ["O", "1a", 0.7176, 0.2399, 0.7842], ["O", "1a", 0.7208, 0.6262, 0.7734], ["O", "1a", 0.81, 0.1569, 0.3103], ["O", "1a", 0.9013, 0.4839, 0.2149], ["O", "1a", 0.923, 0.8998, 0.5704], ["O", "1a", 0.9499, 0.3269, 0.0223]], "relaxed_in": "r²SCAN", "starting_structure": "a calculated one from the Materials Project"}, "values": {"refractive_index_at_long_wavelengths": 1.89, "electronic_permittivity": 3.61, "refractive_index_at_589_nm": 2.03, "refractive_index_at_589_nm_by_polarisation": {"at 57° from a": 1.82, "at 32° from c": 1.86, "at 39° from b": 2.42}, "birefringence_at_long_wavelengths": 0.31, "birefringence_at_589_nm": 0.603, "abbe_number": 4.6, "onset_of_direct_absorption_at_1_per_μm_eV": 2.76, "onset_above_band_gap_eV": 0.18, "onset_of_direct_absorption_at_10_per_μm_eV": 2.78, "direct_absorption_at_589_nm_per_μm": 0, "efficiency_of_an_ideal_solar_cell_0.5_μm_thick_by_direct_absorption_percent": 7.1}, "ground_state": {"method": "r²SCAN", "program": "dft", "energy_above_hull_meV_per_atom": 106, "magnetic_order": "none"}, "notes_on_the_results": {"notes": ["Every transition is moved up by 0.43 eV, which makes the least direct gap 2.76 eV, as in HSE06. The band gap in HSE06 is 2.58 eV, and without phonons nothing is absorbed between the two.", "The transition across r²SCAN's least direct gap, at a point near k = (0.33, −0.2, 0.47), is allowed: its Kane energy 2|p|²/m is 2.29 eV, as a mean over polarisations.", "Some polarisation reaches 1 per μm at 2.76 eV, and at 4.02 eV all of them do, a spread of 1.26 eV. The first polarisation lies at 40° from b and the last at 56° from c, 88° apart.", "Up to 10 eV, the mean ε₂, smoothed by 0.1 eV, has peaks of 4.3 at 2.9 eV, 0.71 at 4.1 eV and 2.9 at 6.3 eV.", "The mean indices, the absorption, its onsets and the efficiency are from n and k averaged over the three principal polarisations, whose permittivities are the eigenvalues of the complex tensor. The electronic permittivity is the mean of those eigenvalues in the static limit, and so needn't be the mean index squared.", "Sunlight (AM1.5G) offers 5.2 mA/cm² above the band gap of 2.58 eV, of which a film 500 nm thick on a mirror, with no reflection at its front, absorbs 3.4 by direct transitions. With only the radiative loss of a perfect absorber with that gap, a film's efficiency would be 7.1%.", "The remaining notes are on the crystal's structure and ground state.", "Learned potentials relaxed some other structures of this formula and put them higher, and DFT didn't calculate them, so one may still be lower."]}, "run_times": {"this_property": ["HSE06 single point with band energies (27 atoms, 36 k-points, bands at 7 k-points): 61 s on 32 vCPUs (AMD EPYC).", "r²SCAN single point with independent-particle optics (27 atoms, 45 k-points, 192 bands, k·p interpolation between the k-points): 58 s on 16 vCPUs (AMD EPYC).", "r²SCAN single point with independent-particle optics (27 atoms, 45 k-points, 1 k-point for the optics, 49 empty bands): 32 s on 16 vCPUs (AMD EPYC).", "Together these used 57 vCPU-minutes."]}}